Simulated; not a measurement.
{"formula": "Na2CaPaS4", "space_group": "P2/m", "property": "orbital make-up of the electronic states", "method": {"name": "r²SCAN, with Löwdin's projections of the states", "program": "our DFT code", "known_error": "In our tests on 61 crystals, our DFT code and VASP agreed within 0.05 eV on a centre and 1 point on a share nine times in ten, but another choice of orbitals often changes a share by 10 to 60% of itself, and typically moves a centre by 0.1 eV, or by 0.3 for an early metal's d and 0.7 for a metal's p."}, "notes": ["Our DFT code projects the states on free atoms' orbitals, made orthogonal by Löwdin's method, and our own script averages over energy, so counts and shares are approximate.", "A shell's centre is the mean energy of the middle 80% of its filled states, over all its element's atoms, and its marks are the means around their 10% and 90% points. Its count includes its share of the bonds, so a formally empty shell has one too.", "Energies are from the valence-band top, and states are counted down to −12 eV, or −17 for Pa 6d and S 3p. A shell may have gaps between its marks, so its centre is a mean and needn't be a level. Weight in a distant band can pull a mark far out, and the centre too.", "In reality the 5f states of Pa are much changed by spin–orbit coupling and by correlation, which are left out, so their figures are only a rough guide.", "The shares of the highest filled and the lowest empty state are means over any states that are degenerate with them. Those within 0.3 eV can differ, since a flatter band nearby can outweigh that state.", "The rest of the states lies in shells that aren't named, such as most elements' outer s, or in no orbital, as between the atoms. Most metals' empty p shells aren't projected on, so their neighbours' counts and shares take in part of that weight.", "The empty d shell of Ca is projected on for the shares, and not for the counts.", "The d shells of Ca and Pa are wide enough to take in part of the neighbours' states, so their weight in the filled states can be too high.", "The remaining notes are on the crystal's structure and ground state.", "Few compounds of Pa have been made, so a missing competing phase is likelier than usual.", "A partly filled 5f shell has several states in r²SCAN, and a calculation can end in one that is up to 0.1 eV per atom above the lowest, with another gap and another ranking of the magnetic orders.", "r²SCAN puts the filled 5f levels of protactinium too high and the empty ones too low, so the real gap may be much wider than r²SCAN's.", "With spin–orbit coupling a gap in r²SCAN is usually too narrow, so it needn't be nearer the real one than the gap without.", "r²SCAN can choose the wrong magnetic order, or give one to a crystal that really has none."], "caution": "The crystal's structure or ground state is in some doubt; see the notes after the results.", "values": {"filled_shells": {"Pa 6d": {"electrons_per_atom": 2.4, "centre_eV": null, "lower_mark_eV": null, "upper_mark_eV": -3.2}, "Pa 5f": {"electrons_per_atom": 1.8, "centre_eV": -1.24, "lower_mark_eV": -3.4, "upper_mark_eV": 0.0}, "S 3p": {"electrons_per_atom": 4.9, "centre_eV": -3.33, "lower_mark_eV": -4.5, "upper_mark_eV": -2.4}}, "shares_within_0.3_eV_of_the_valence_band_top_percent": {"Pa 5f": 98, "S 3p": 1}, "shares_within_0.3_eV_of_the_conduction_band_bottom_percent": {"Pa 5f": 71, "Pa 6d": 18, "S 3p": 4, "Ca 3d": 2, "the rest": 5}, "shares_of_the_highest_filled_state_percent": {"Pa 5f": 98, "S 3p": 1}, "shares_of_the_lowest_empty_state_percent": {"Pa 5f": 72, "Pa 6d": 19, "S 3p": 3, "Ca 3d": 1, "the rest": 5}}, "structure": {"cell": {"a": 6.994, "b": 4.085, "c": 6.992, "beta": 109.18}, "sites": [["Na", "1a", 0, 0, 0], ["Na", "1e", 0.5, 0.5, 0], ["Ca", "1f", 0, 0.5, 0.5], ["Pa", "1g", 0.5, 0, 0.5], ["S", "2m", 0.2546, 0, 0.7292], ["S", "2n", 0.265, 0.5, 0.2684]], "relaxed_in": "r²SCAN", "starting_structure": "a calculated one from the Alexandria database"}, "ground_state": {"method": "r²SCAN", "program": "our DFT code", "energy_above_hull_meV_per_atom": 13, "magnetic_order": "antiferromagnetic"}, "notes_on_the_results": {"notes": ["Part of Pa 6d lies far down, among the s bands, which pull its lower mark down to −13.2 eV, and can pull its centre too, which comes out at −5.50 eV, so neither is given as a value.", "The remaining notes are on the crystal's structure and ground state.", "The ground state's moments on protactinium are the spins alone, without the orbital moments that spin–orbit coupling brings. The real moments on protactinium, and their order, may be quite different, or they may vanish."]}, "run_times": {"this_property": ["Our DFT code, r²SCAN single point with density of states, 2 runs (16 atoms, 100 k-points, 567-point k-mesh for the density of states, spin-polarised): 91 to 92 s each on 16 vCPUs (Intel Xeon).", "Of these, the runs added for the analysis of the shells (methods run: r²SCAN) used 24 vCPU-minutes.", "Of these, the runs added for the analysis of the band edges (methods run: r²SCAN) used 25 vCPU-minutes.", "A calculation may also rest on runs that weren't added for it."]}}